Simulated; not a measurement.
{"formula": "Sc3Mg3PtAu2", "space_group": "P-62m", "property": "Mössbauer parameters", "of": {"nucleus": "197Au"}, "method": {"name": "r²SCAN", "program": "dft", "known_error": "Those of linear gold(I) were 11 to 38% too small, and those of square-planar gold(III) up to 1.9 mm/s off, most of all where the measured one is near zero."}, "notes": ["Spin–orbit coupling is left out, which can move the gradients at and beside Pt and Au. In our tests it moved some heavy elements' by next to nothing, and Bi's in Bi₂Se₃ by over half.", "The line was fitted to shifts from −1.47 to +2.45 mm/s, so one outside that range may be further off."], "values": {"sites": {"Au": {"isomer_shift_mm_per_s": null, "quadrupole_splitting_mm_per_s": -0.31, "Vzz_1e21_V_per_m2": -2.91, "asymmetry": 0, "Vzz_axis": "along c"}}}, "structure": {"cell": {"a": 7.075, "c": 4.101}, "sites": [["Sc", "3f", 0.4027, 0, 0], ["Mg", "3g", 0.753, 0, 0.5], ["Pt", "1a", 0, 0, 0], ["Au", "2d", "1/3", "2/3", 0.5]], "relaxed_in": "r²SCAN", "starting_structure": "a calculated one from the Open Quantum Materials Database"}, "ground_state": {"method": "r²SCAN", "program": "dft", "energy_above_hull_meV_per_atom": 22, "magnetic_order": "none"}, "notes_on_the_results": {"notes": ["The parameters are for atoms at rest. Velocities are for the γ ray of 77.3 keV. The splitting has the sign of eQVzz, for the ground level's tabulated quadrupole moment Q of +547 mb (Stone, IAEA, INDC(NDS)-0833, 2021).", "At Au the isomer shift comes out as +6.60 mm/s.", "At Au, a coarser mesh of k-points changes the quadrupole splitting by 0.04 mm/s.", "By Löwdin's projections in the DFT code, Au's d orbitals hold 9.67 electrons, and dxy + dx²−y² − (dxz + dyz)/2 − dz² is +0.02, with z along the axis of Vzz. These counts move charge from anions to cations, so they compare only between sites with like neighbours, and to about 0.03 electron. A positive imbalance makes Vzz more positive, but uneven p orbitals, which aren't counted, often outweigh it.", "The isomer shift is against a source in Pt, from the density at the nucleus by a straight line that is fitted to the measured shifts of 12 sites. It misses those by nearly a fifth of their range, so the shift isn't given as a value."]}, "run_times": {"this_property": ["r²SCAN single point with electric field gradients (9 atoms, 2,880 k-points): 68 s on 4 vCPUs (Intel Xeon).", "r²SCAN single point with electric field gradients on a coarser k-mesh as a check (9 atoms, 1,296 k-points): 66 s on 4 vCPUs (Intel Xeon).", "r²SCAN single point (9 atoms, 588 k-points): 33 s on 4 vCPUs (AMD EPYC).", "Together these used 11 vCPU-minutes."]}}